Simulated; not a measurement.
{"formula": "Co2RuTa4Se12", "space_group": "C2/m", "property": "band gap", "method": {"name": "HSE06, without phonons or spin–orbit coupling", "program": "dft", "known_error": "In our tests HSE06 left no gap in two magnets that are measured to have one of about 1 eV or more."}, "notes": ["The calculation keeps the crystal's symmetry, so it could miss a gap that needs orbitals or charges to order, or atoms to pair.", "Spin–orbit coupling, which is left out, can open a gap in a partly filled 4d or 5d shell.", "The remaining notes are on the crystal's structure and ground state.", "The magnetic orders were compared without spin–orbit coupling, which is strong on Ru, and can change which is lowest.", "r²SCAN+rVV10 can give a metal moments that are too large, or that the real one lacks, and can choose the wrong order."], "caution": "The crystal's structure or ground state is in some doubt; see the notes after the results.", "structure": {"cell": {"a": 13.265, "b": 3.375, "c": 19.212, "beta": 110.72}, "sites": [["Co", "4i", 0.2308, 0, 0.2831], ["Ru", "2a", 0, 0, 0], ["Ta", "4i", 0.255, 0, 0.5947], ["Ta", "4i", 0.3783, 0, 0.8539], ["Se", "4i", 0.0374, 0, 0.8845], ["Se", "4i", 0.1308, 0, 0.4486], ["Se", "4i", 0.194, 0, 0.0722], ["Se", "4i", 0.1869, 0, 0.7638], ["Se", "4i", 0.3811, 0, 0.3955], ["Se", "4i", 0.3998, 0, 0.7222]], "relaxed_in": "r²SCAN+rVV10", "starting_structure": "a calculated one from the Open Quantum Materials Database"}, "values": {"band_gap_eV": 0.0}, "ground_state": {"method": "r²SCAN+rVV10", "program": "dft", "energy_above_hull_meV_per_atom": 44, "band_gap_eV": 0.0, "band_gap_with_spin_orbit_eV": 0.0, "magnetic_order": "ferromagnetic", "kind_of_order_is_decided_in_this_method": false}, "notes_on_the_results": {"notes": ["Neither spin has a gap at the Fermi level in HSE06.", "The remaining notes are on the crystal's structure and ground state.", "The magnetic order is undecided, since the lowest states are too close to rank with confidence."]}, "run_times": {"this_property": ["HSE06 single point with band energies, unfinished (19 atoms, 45 k-points, bands at 13 k-points, spin-polarised): 10 h on 32 vCPUs (AMD EPYC).", "PBEsol+U single point, 4 runs (19 atoms, 12 k-points, spin-polarised): 24 to 29 s each on 4 vCPUs (Intel Xeon), summing to 1.8 min.", "PBEsol+U search for the lowest filling of the orbitals (19 atoms, 12 k-points, spin-polarised, light settings): 5.7 min on 4 vCPUs (Intel Xeon).", "HSE06 single point with band energies (19 atoms, 45 k-points, bands at 13 k-points, spin-polarised): 3.8 min on 32 vCPUs (Intel Xeon).", "Together these used 323 vCPU-hours."]}}